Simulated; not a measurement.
{"formula": "Ba2Ag6Ga3", "space_group": "P-62m", "property": "orbital make-up of the electronic states", "method": {"name": "r²SCAN, with Löwdin's projections of the states", "program": "our DFT code", "known_error": "In our tests on 61 crystals, our DFT code and VASP agreed within 0.05 eV on a centre and 1 point on a share nine times in ten, but another choice of orbitals often changes a share by 10 to 60% of itself, and typically moves a centre by 0.1 eV, or by 0.3 for an early metal's d and 0.7 for a metal's p."}, "notes": ["Our DFT code projects the states on free atoms' orbitals, made orthogonal by Löwdin's method, and our own script averages over energy, so counts and shares are approximate.", "A shell's centre is the mean energy of the middle 80% of its filled states, over all its element's atoms, and its marks are the means around their 10% and 90% points. Its count includes its share of the bonds, so a formally empty shell has one too.", "Energies are from the Fermi level, and states are counted down to −12 eV, or −17 for Ba 5p, Ga 4s and Ga 4p. A shell may have gaps between its marks, so its centre is a mean and needn't be a level. Weight in a distant band can pull a mark far out, and the centre too.", "Densities of states are of both spins, and are converged to about 5%, except beside narrow peaks and in dips. Those at the Fermi level are averaged over about 0.1 eV, so beside a steep edge they take in its tail.", "The rest of the states lies in shells that aren't named, such as most elements' outer s, or in no orbital, as between the atoms. Most metals' empty p shells aren't projected on, so their neighbours' counts and shares take in part of that weight.", "The empty d shell of Ba is projected on for the shares, and not for the counts.", "The d shell of Ba is wide enough to take in part of the neighbours' states, so its weight at the Fermi level can be too high.", "These states are calculated without spin–orbit coupling, which would split Ba 5p."], "values": {"filled_shells": {"Ba 5p": {"electrons_per_atom": 6.0, "centre_eV": -13.67, "lower_mark_eV": -13.8, "upper_mark_eV": -13.0}, "Ag 4d": {"electrons_per_atom": 9.8, "centre_eV": -4.91, "lower_mark_eV": -5.8, "upper_mark_eV": -4.1}, "Ga 4s": {"electrons_per_atom": 1.6, "centre_eV": -6.16, "lower_mark_eV": -7.7, "upper_mark_eV": -1.9}, "Ga 4p": {"electrons_per_atom": 2.7, "centre_eV": -2.07, "lower_mark_eV": -5.8, "upper_mark_eV": -0.2}}, "states_at_the_fermi_level_per_eV_per_atom": 0.65, "mean_states_per_eV_per_atom_in_ranges_from_the_fermi_level": {"−1.5 to 0 eV": 0.39, "−0.3 to 0 eV": 0.51, "0 to 0.3 eV": 0.53, "0 to 1.5 eV": 0.48}, "shares_at_the_fermi_level_percent": {"Ga 4p": 52, "Ba 5d": 24, "Ag 4d": 6, "Ga 4s": 2, "the rest": 16}, "states_at_the_fermi_level_per_eV_per_atom_of_its_element": {"Ba 5d": 0.86, "Ag 4d": 0.069, "Ga 4s": 0.052, "Ga 4p": 1.23}}, "structure": {"cell": {"a": 8.054, "c": 4.641}, "sites": [["Ba", "2c", "1/3", "2/3", 0], ["Ag", "3f", 0.1981, 0, 0], ["Ag", "3g", 0.7028, 0, 0.5], ["Ga", "3g", 0.3577, 0, 0.5]], "relaxed_in": "r²SCAN", "starting_structure": "a calculated one from the Alexandria database"}, "ground_state": {"method": "r²SCAN", "program": "our DFT code", "energy_above_hull_meV_per_atom": 91, "magnetic_order": "none"}, "notes_on_the_results": {"notes": ["Within 1.5 eV of the Fermi level the density of states, per eV and atom and averaged over about 0.1 eV, is highest (0.65) at the Fermi level. Within 1.5 eV of the Fermi level it is lowest (0.31) at −1.10 eV."]}, "run_times": {"this_property": ["Our DFT code, r²SCAN single point with density of states, 2 runs (11 atoms, 200 k-points, 1,400-point k-mesh for the density of states): 27 to 52 s each on 16 vCPUs.", "Of these, the runs added for the analysis of the shells (methods run: r²SCAN) used 14 vCPU-minutes.", "Of these, the runs added for the analysis of the Fermi level (methods run: r²SCAN) used 7.2 vCPU-minutes.", "A calculation may also rest on runs that weren't added for it."]}}